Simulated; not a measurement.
{"formula": "CaZrSi2O7", "space_group": "C2", "property": "lattice thermal conductivity", "of": {"temperature_K": 300}, "method": {"name": "the phonons' Boltzmann equation with three-phonon, four-phonon and isotope scattering, and wave-like tunnelling between branches, on forces from r²SCAN", "program": "The DFT code, phono3py 4.13 and FourPhonon 1.3, with our own scripts for the force constants", "known_error": "In our test of r²SCAN near 300 K on 44 crystals that are bonded in three dimensions, it lay typically 13% above single crystals' measured values and 50% above polycrystals', and one in ten was off by a factor of 2."}, "notes": ["The conductivity is a mean over directions, for the perfect lattice as it is at 0 K, whether or not that survives to this temperature.", "The force constants were fitted to the forces in 142 randomly displaced supercells, with Born charges found by perturbation theory with r²SCAN.", "The strongest bonds set the cubic forces' share, which says little of a loosely held atom.", "The carriers' medians are weighted by the heat that each mode carries, and that of the free path needn't be the product of the other two. These medians follow whichever modes still carry the heat, so more scattering can raise them.", "Branches are counted from the lowest at each wavevector.", "The phonons' mesh has 770 wavevectors, and a listed mode's share of the heat is that of all its equivalent wavevectors together. The modes nearest Γ also stand for the longer waves that the mesh misses, so their shares, and those of the lowest frequencies, depend on the mesh. The four-phonon rates are sampled at random, so the lifetime and share of a mode that is scattered mostly that way can be far off.", "Tunnelling between branches is in the conductivity, and is left out of the shares of the heat and of the medians.", "The grains' walls are taken to scatter every phonon. The values by axis within one grain have the bulk crystal's tunnelling.", "An element's sites are numbered in the order in which the structure lists them.", "Wavevectors q are in the reciprocal axes of the conventional cell.", "The remaining notes are on the crystal's structure and ground state.", "The gap in r²SCAN is typically 20 to 30% too narrow, by our tests."], "values": {"conductivity_W_per_m_K": 3.3, "conductivity_by_axis_W_per_m_K": {"a": 3.3, "b": 2.5, "c": 4.0}, "isotopically_pure_conductivity_W_per_m_K": 3.3, "conductivity_in_100_nm_grains_W_per_m_K": 2.7, "conductivity_by_axis_within_one_100_nm_grain_W_per_m_K": {"a": 2.8, "b": 2.1, "c": 3.2}, "frequency_below_which_heat_is_carried_in_100_nm_grains_cm-1": {"50%": 124, "90%": 403}, "percent_of_heat_by_the_lowest_three_branches_in_100_nm_grains": 52, "lattice_thermal_diffusivity_mm2_per_s": 1.5, "isochoric_heat_capacity_MJ_per_m3_K": 2.25, "heat_carriers": {"median_free_path_nm": 7.0, "median_speed_km_per_s": 3.3, "median_lifetime_ps": 2.0, "percent_of_heat_capacity_that_carries_half_the_heat": 1.6}, "frequency_below_which_heat_is_carried_cm-1": {"50%": 95, "90%": 357}, "percent_of_heat_by_frequency_cm-1": {"0 to 50": 25, "50 to 100": 26, "100 to 150": 15, "150 to 200": 7, "200 to 250": 8, "250 to 300": 3, "300 to 350": 5, "350 to 400": 2, "400 to 450": 2, "450 to 500": 2, "over 500": 5}, "percent_of_heat_by_branch": {"1": 26, "2": 21, "3": 14, "4": 6, "5": 3, "6": 2, "7 to 33": 29}, "modes_that_carry_the_most_heat": [{"branch": 1, "at": "q = (1/7, 0, −1/11)", "equivalent_wavevectors": 2, "frequency_cm-1": 32, "speed_km_per_s": 4.0, "lifetime_ps": 55, "percent_of_heat": 4.2}, {"branch": 3, "at": "q = (0, 0, 1/11)", "equivalent_wavevectors": 2, "frequency_cm-1": 51, "speed_km_per_s": 7.8, "lifetime_ps": 13, "percent_of_heat": 3.5}, {"branch": 1, "at": "q = (0, 1/5, 1/11)", "equivalent_wavevectors": 4, "frequency_cm-1": 35, "speed_km_per_s": 3.4, "lifetime_ps": 27, "percent_of_heat": 2.8}, {"branch": 1, "at": "q = (1/7, 1/5, 0)", "equivalent_wavevectors": 4, "frequency_cm-1": 37, "speed_km_per_s": 3.7, "lifetime_ps": 19, "percent_of_heat": 2.3}, {"branch": 1, "at": "q = (0, 1/5, 0)", "equivalent_wavevectors": 2, "frequency_cm-1": 25, "speed_km_per_s": 3.3, "lifetime_ps": 35, "percent_of_heat": 2.1}, {"branch": 1, "at": "q = (1/7, 0, 0)", "equivalent_wavevectors": 2, "frequency_cm-1": 31, "speed_km_per_s": 4.5, "lifetime_ps": 18, "percent_of_heat": 1.9}, {"branch": 2, "at": "q = (0, 1/5, 1/11)", "equivalent_wavevectors": 4, "frequency_cm-1": 42, "speed_km_per_s": 4.8, "lifetime_ps": 8.8, "percent_of_heat": 1.8}, {"branch": 1, "at": "q = (0, 0, 1/11)", "equivalent_wavevectors": 2, "frequency_cm-1": 32, "speed_km_per_s": 5.1, "lifetime_ps": 16, "percent_of_heat": 1.8}], "heat_capacity_weighted_anharmonic_linewidth_percent_of_frequency": 3.2, "cubic_forces_at_classical_thermal_displacements_percent_of_harmonic": 13, "four_phonon_percent_of_heat_carrying_phonons_scattering": 20, "tunnelling_percent_of_conductivity": 13}, "structure": {"cell": {"a": 6.855, "b": 8.675, "c": 4.69, "beta": 101.52}, "sites": [["Ca", "2a", 0, 0, 0], ["Zr", "2a", 0, 0.6084, 0], ["Si", "4c", 0.2132, 0.2858, 0.4186], ["O", "2b", 0, 0.2338, 0.5], ["O", "4c", 0.1247, 0.7929, 0.2802], ["O", "4c", 0.1909, 0.4469, 0.2366], ["O", "4c", 0.235, 0.6464, 0.7872]], "relaxed_in": "r²SCAN", "starting_structure": "a measured one from the Crystallography Open Database"}, "ground_state": {"method": "r²SCAN", "program": "dft", "energy_above_hull_meV_per_atom": 9, "magnetic_order": "none"}, "notes_on_the_results": {"notes": ["The conductivity would be 36% higher without four-phonon scattering, and unchanged in the relaxation-time approximation.", "Our own correction for the longest sound waves, which phono3py's mesh samples poorly, gives 11% of the conductivity.", "Tunnelling isn't calculated again for the mean values without four-phonon scattering, with one isotope of each element and in grains, but is held at 0.44 W/(m K).", "By the fitted force constants, the lowest optical mode at Γ is 83 cm⁻¹, moving the atoms mostly along c, with 77% of its kinetic energy on Ca; and the lowest mode of the waves that double the cell, at q = (1/2, 1/2, 0), is 70 cm⁻¹, with 36% of its kinetic energy on Zr, 36% on O (11% on O4 and 11% on O2), 14% on Si and 14% on Ca.", "A separate calculation of its harmonic spectrum, by frozen waves, found no imaginary mode at its own wavevectors."]}, "run_times": {"this_property": ["Drawing of randomly displaced supercells: 1 s on 4 vCPUs (Intel Xeon).", "r²SCAN single point, 54 runs: from 7 s to 12 s (both of those: 55 atoms, 2×2×2 k-mesh) on 16 vCPUs (AMD EPYC), summing to 8.3 min.", "r²SCAN single point, 92 runs: from 9 s (33 atoms, 2×2×2 k-mesh) to 37 s (55 atoms, 6 k-points) on 4 vCPUs, summing to 28 min.", "r²SCAN DFPT permittivity and Born charges with their ground state (11 atoms, 75 k-points, further k-points of its own for the field's response): 7 s on 16 vCPUs (AMD EPYC).", "phono3py and FourPhonon, phonon Boltzmann transport with three-phonon scattering and randomly sampled four-phonon processes, after a fit of force constants to given forces (11 atoms, 770 three-phonon q-points): 6.0 min on 16 vCPUs (AMD EPYC).", "Together these used 5.7 vCPU-hours."]}}